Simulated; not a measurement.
{"formula": "YbAs", "space_group": "Fm-3m", "property": "the elastic constants, and the bulk, shear and Young's moduli", "method": {"name": "small strains, starting from the crystal as relaxed in r²SCAN+D4", "program": "our DFT code", "run_in": "r²SCAN+D4", "as_run": ["Our DFT code strained the relaxed crystal, in r²SCAN+D4."], "in_general": "The cell is strained slightly along each independent direction, its atoms are relaxed, and the elastic constants are read from the stresses, in the ground state's own method and magnetic order. The moduli are Hill's means for a dense polycrystal at 0 K. They say how a perfect crystal gives at first, and nothing of when it yields or breaks. Our DFT code, VASP or ABINIT gives the forces and stresses, and our own scripts fit the constants to them. Outside our DFT code they also relax the atoms, and they correct VASP's stress for its cutoff."}, "notes": ["Our DFT code strained the relaxed crystal, in r²SCAN+D4."], "caution": "Some of these results are doubtful; see the notes after them.", "values": {"bulk_modulus_in_GPa": null, "shear_modulus_in_GPa": null, "Young's_modulus_in_GPa": null}, "structure": {"cell": {"a": 5.755}, "sites": [["Yb", "4a", 0, 0, 0], ["As", "4b", 0.5, 0.5, 0.5]], "relaxed_in": "r²SCAN+D4", "starting_structure": "a measured one from the Crystallography Open Database"}, "notes_on_the_results": {"notes": ["Stiffness: no reliable result. The energy jumps in a strained cell, as it does where the electrons end in another state, so the stresses give no reliable elastic constants.", "A linear fit to the stresses all the same gives, in GPa, C₁₁ = 166, C₁₂ = 20.3, C₄₄ = 13.8 (atoms relaxed under strains of about 2%, averaged over magnetic domains). Hill's mean of those gives a bulk modulus of 68.8 GPa and a shear modulus of 28.9 GPa. These numbers may be far off, and don't count as results."]}, "run_times": {"this_calculation": ["Our DFT code, r²SCAN+D4 relaxation in a fixed cell for the elastic constants, 5 runs (4 atoms, 4,212 k-points, spin-polarised, 1 step): 2.4 to 6.0 min each on 16 vCPUs, summing to 19 min.", "dftd4, D4 dispersion coefficients under strain (4 atoms): 1 s on 4 vCPUs (AMD EPYC).", "Together these used 4.9 vCPU-hours."]}}